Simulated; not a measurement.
{"formula": "TeSe", "space_group": "P1", "property": "surface energy and band edges", "of": {"face": "(0 1 0)", "terminations": ["Te, with Se at 0.19 Å beneath it as cut", "2 Se, with 2 Te at 0.88 Å beneath it as cut"]}, "method": {"name": "r²SCAN+rVV10 on a slab", "program": "dft"}, "notes": ["The cut breaks no bond between nearest neighbours.", "The slab's two sides differ, so its energy and stress are their means, and any pair of numbers is in the order of the terminations.", "The slab is bare and stoichiometric. A learned potential (PET-OMat) chose its cut.", "The values leave out spin–orbit coupling.", "The remaining notes are on the crystal's structure and ground state.", "Without spin–orbit coupling, a narrow gap in r²SCAN+rVV10 of a compound of Sb, Te, Hg or Tl can be too wide as well as too narrow.", "With spin–orbit coupling a gap in r²SCAN+rVV10 is usually too narrow, so it needn't be nearer the real one than the gap without."], "caution": "Some of these results are doubtful; see the notes after them.", "values": {"mean_surface_energy_J_per_m2": null, "ionisation_energy_eV": null, "electron_affinity_eV": null}, "structure": {"cell": {"a": 4.314, "b": 4.361, "c": 10.986, "alpha": 89.07, "beta": 89.46, "gamma": 61.12}, "sites": [["Te", "1a", 0, 0, 0], ["Te", "1a", 0.0043, 0.9924, 0.5149], ["Te", "1a", 0.7362, 0.7229, 0.336], ["Se", "1a", 0.5047, 0.2229, 0.1666], ["Se", "1a", 0.504, 0.23, 0.6816], ["Se", "1a", 0.7339, 0.7725, 0.8357]], "relaxed_in": "r²SCAN+rVV10", "starting_structure": "a calculated one from the Materials Project", "slab": {"atoms": 36, "thickness_A": 22.9, "surface_cell": {"a": 4.31, "b": 10.99, "gamma": 90.5}}}, "ground_state": {"method": "r²SCAN+rVV10", "program": "dft", "energy_above_hull_meV_per_atom": 2, "magnetic_order": "none"}, "notes_on_the_results": {"notes": ["As cut, the slab seems to have an electric field inside, from a polar cut or from charge that passes between its sides, and it wasn't relaxed. Another termination of this face needn't have one. Such a field tilts a slab's levels, and makes its energy depend on its thickness. So its figures are unreliable, and none is given as a value."], "on_the_method": {"known_error": "None applies, since it gives no value."}}, "run_times": {"this_property": ["The learned potential PET-OMat, first guess at the structure, which DFT may not use (6 atoms): 7 s on 4 vCPUs (Intel Xeon).", "The learned potential PET-OMat, screening and relaxations of candidate slabs, 6 runs (at most 128 atoms): from 46 s (1 face) to 2.6 min (14 faces) on 16 vCPUs (AMD EPYC), summing to 8.4 min.", "r²SCAN+rVV10 single point, 45 runs: from 6 s (6 atoms, 210 k-points) to 6.8 min (84 atoms, 35 k-points, cell with vacuum) on 16 vCPUs, summing to 81 min.", "r²SCAN+rVV10 single point, 3 runs (6 atoms, 189 k-points): 16 to 17 s each on 4 vCPUs (AMD EPYC), summing to 50 s.", "r²SCAN+rVV10 relaxation in a fixed cell, 12 runs (6 k-points, cell with vacuum): from 80 s (48 atoms, 7 steps) to 4.0 min (84 atoms, 7 steps) on 16 vCPUs, summing to 31 min.", "r²SCAN+rVV10 single point with band energies, 6 runs (12 k-points, bands at 17 k-points, cell with vacuum): from 4.0 min (72 atoms) to 6.4 min (84 atoms) on 16 vCPUs (AMD EPYC), summing to 32 min.", "r²SCAN+rVV10 single point with band energies, 2 runs (6 atoms, bands at 1 k-point): 10 s (96 k-points) and 11 s (112 k-points) on 4 vCPUs (AMD EPYC).", "HSE06 single point with band energies (6 atoms, 96 k-points, bands at 6 k-points): 44 s on 16 vCPUs (AMD EPYC).", "HSE06 single point, 6 runs (4 k-points, cell with vacuum): from 49 min (48 atoms) to 4.1 h (60 atoms) on 32 vCPUs, summing to 13 h.", "Together these used 450 vCPU-hours.", "These runs were for 10 cuts of its faces together."]}}